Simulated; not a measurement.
{"title": "On bare β-Ga₂O₃(010), SF₄ hands one F to one Ga atom, while the rest of it bonds to an O atom", "sort": "barrier of a ligand's transfer to an oxide", "process": "A model of a step in thermal atomic layer etching. Materials and reagents are varied systematically, so this pair needn't be a known or workable etch.", "equation": "O* + SF₄ → O–SF₃* + F*", "notation": "A star marks what is bound to the surface. Each gas is the one written molecule, though some would condense or form dimers, as those of Al and Ga do strongly.", "surface": "bare β-Ga₂O₃(010). The reacting atom is one of the top Ga atoms, chosen for its low coordination. It starts with 3 O as neighbours. Only paths that hand the ligand to that atom were searched.", "series": [{"series": "On oxides, SF₄ hands one F to a metal atom, while the rest of it bonds to an O atom", "what_changes": "the surface", "here": "bare β-Ga₂O₃(010)"}, {"series": "On bare β-Ga₂O₃(010), a reagent hands one F to one Ga atom, while the rest of it bonds to an O atom", "what_changes": "the reagent", "here": "SF₄"}, {"series": "On bare β-Ga₂O₃(010), MF₄ hands one F to one Ga atom, while the rest of it bonds to an O atom", "what_changes": "the central atom M", "here": "S"}], "method": {"slab": "The slab was cut from the bulk crystal, with 6 planes, of which the lowest 2 are held. Its back is bare and relaxed. For this record DFT relaxed all but the 40 held atoms of the slab's 120 (Ga₄₈O₇₂), in a periodic cell of 11.59 by 12.21 Å at 104° (1.37 nm²) that is 25 Å high.", "dft": "Plane-wave PAW DFT, with a cutoff of 570 eV (around which the plane waves fade out), the Γ point alone, Gaussian smearing of 0.02 eV and a dipole correction. Each gas is one molecule in a box, at the same cutoff. Structures were converged on r²SCAN+rVV10's own forces, to 0.03 eV/Å unless a doubt says otherwise, by our optimiser, in which a learned potential only chooses the next point. Each energy is then a single point with a search for lower electronic states, magnetic ones included. The values in HSE06-D3(BJ), rev-vdW-DF2, RPBE and ωB97M-V are such single points on r²SCAN+rVV10's structures, and not those methods' own minima or saddles. RPBE has no dispersion term, so can put a state that dispersion binds, as it does a large adsorbed molecule, far too high.", "search": "Paths were searched with the potential PET-MAD (PET-MAD-S 1.6, learned from r²SCAN without spin), with D3(BJ) added. From 32 choices of reacting atoms it relaxed 224 poses with the bonds half made, tried to climb from 35 of them to saddles, and drove the bonds from 20 other starts, and found 10 paths, repeats included. The choices were of these sorts: S goes to a bridging O of the same Ga atom; S goes to a bridging O that isn't bonded to that Ga atom. One of the lowest paths was then tried in DFT. A lower path, or another reaction altogether, may exist. Any barrier between the gas and the path's start wasn't searched for in DFT.", "zero_point_terms": "They are harmonic, from the vibrations of 12 atoms at and around the reacting bonds, with all the others held."}, "known_errors": ["This sort of step hasn't been checked against measurements on surfaces.", "A search with twice the effort and another seed led DFT to a highest saddle or a product over 0.1 eV lower in 8 of 28 repeated cases (by up to 1.19 eV), and to another sort of outcome in 3. On bare oxides alone, it found a lower one in 4 of 7. A finer k-mesh changed 14 cases' energies by 0.003 eV on average (0.4% of their mean size), and by at most 0.01.", "Molecules and crystals passed our check of the changes between like cases, against measured or tabulated enthalpies, which include the vibrations that these energies lack. r²SCAN+rVV10's mean errors, with their shares of the enthalpies' mean size, were 0.17 eV (5%) for 19 sublimations of halides, 0.10 eV (9%) for 13 gaseous dimers and adducts, 0.31 eV (33%) for 9 gas reactions that each exchange two to four F for Cl (half of it from InF₃ alone) and 0.33 eV (35%) for 4 reactions that form gaseous acetylacetonates. In the first two groups its values mostly lie above the enthalpies. On r²SCAN+rVV10's structures the four shares were 4, 8, 50 and 52% in HSE06-D3(BJ); 11, 10, 39 and 46% in rev-vdW-DF2; 43, 42, 41 and 53% in RPBE; 4, 5, 35 and 24% in ωB97M-V.", "Energies are electronic ones, extrapolated to no smearing, with no zero-point, thermal or entropy terms and no spin–orbit coupling. They hold for this slab and coverage, and the slab's size wasn't varied for this case.", "Products in which the halogen has also taken the site of one of the surface's O weren't sought, so the series leave out the few that turned up. "], "doubts": ["Some of these results are doubtful; see the notes after them."], "reacting_bonds": {"site_and_mechanism": "S goes to a bridging O that isn't bonded to that Ga atom", "bonds_to_form": ["F123–Ga104", "S121–O110"], "bonds_to_break": ["S121–F123"]}, "outcome": "No barrier was found along this path. DFT followed it downhill to the reacted state. It starts 0.25 eV below the reactants apart, with the gas's nearest atom 3.4 Å from one of the surface's.", "values": [{"quantity": "barrier from the path's start to its end", "definition": "No saddle was found, in r²SCAN+rVV10. The other methods didn't test that.", "eV": {"r²SCAN+rVV10": 0.0}}, {"quantity": "reaction energy", "definition": "The energy of the path's end less that of the reactants apart. It's negative where the step releases energy. The product is the minimum in which this path ends, and may not be the lowest.", "eV": {"r²SCAN+rVV10": -2.34, "HSE06-D3(BJ)": -2.18, "rev-vdW-DF2": -1.94, "RPBE": -1.07, "ωB97M-V": -2.3}, "agreement": "The slab's 4 methods with dispersion agree on the sign, and span 0.40 eV, or 17% of r²SCAN+rVV10's value. RPBE, without dispersion, has the same sign as r²SCAN+rVV10.", "zero_point_term_to_add_eV": {"r²SCAN+rVV10": 0.03}}, {"quantity": "reaction energy to the lowest product found", "definition": "The same equation's energy, to a product that DFT relaxed from a given start, which the potential's search for products had proposed, but ranked too high for DFT. No path to that product is given. Its route or site: S goes to a bridging O of the same Ga atom. In it Ga104 is bonded to O116, O98, F123 and O111; O111 is bonded to S121, Ga104 and Ga85; S121 is bonded to F122, F125, F124 and O111; F123 is bonded to Ga104 and Ga102.", "eV": {"r²SCAN+rVV10": -2.41, "HSE06-D3(BJ)": -2.27, "rev-vdW-DF2": -2.0, "RPBE": -1.18, "ωB97M-V": -2.37}, "agreement": "The slab's 4 methods with dispersion agree on the sign, and span 0.41 eV, or 17% of r²SCAN+rVV10's value. RPBE, without dispersion, has the same sign as r²SCAN+rVV10."}], "states": {"about": "All of these are r²SCAN+rVV10's, unless a key names another method. An atom's number is its place in the cell, and a bonded neighbour is any atom within about 1.3 times the sum of the covalent radii, which at a saddle can be a mere contact. Energies count from the surface before the step, with any arriving gas far away. A slab's gap and edges are those of the whole thin slab at its k-points, surface states and underside included, so they aren't the material's own. Where a molecule has no bound empty level, its LUMO is a state of its box. The dipole is the whole cell's, and is positive where its positive end is on top.", "in_order": [{"state": "the surface before the step", "is": "a minimum", "bonded_neighbours_Å": {"Ga104": "O111 1.73, O116 1.79, O98 1.83", "O110": "Ga101 1.73, Ga88 1.85"}, "bader_charges_e": {"Ga104": 1.85, "O110": -1.24}, "gap_eV": {"r²SCAN+rVV10": 1.92, "HSE06-D3(BJ)": 3.11}, "band_edges_from_the_vacuum_eV": {"r²SCAN+rVV10": {"highest_filled": -6.41, "lowest_empty": -4.48}, "HSE06-D3(BJ)": {"highest_filled": -7.19, "lowest_empty": -4.08}}, "dipole_e_Å": 0.0}, {"state": "the arriving gas", "is": "a molecule of SF₄", "lengths_Å": {"S121–F123": 1.66}, "bonded_neighbours_Å": {"S121": "F124 1.56, F125 1.56, F123 1.66, F122 1.66", "F123": "S121 1.66"}, "bader_charges_e": {"S121": 2.69, "F123": -0.66}, "homo_lumo_gap_eV": {"r²SCAN+rVV10": 5.68, "HSE06-D3(BJ)": 7.03}}, {"state": "the path's start", "is": "no minimum, but the point from which DFT's free relaxation began, as the potential's search placed it", "energy_eV": -0.25, "lengths_Å": {"F123–Ga104": 3.44, "S121–O110": 3.62, "S121–F123": 1.69}}, {"state": "the path's end", "is": "a minimum", "energy_eV": -2.34, "lengths_Å": {"F123–Ga104": 1.95, "S121–O110": 1.77, "S121–F123": 3.76}, "bonded_neighbours_Å": {"Ga104": "O111 1.77, O116 1.82, O98 1.88, F123 1.95", "O110": "S121 1.77, Ga101 1.83, Ga88 2.07", "S121": "F125 1.56, F122 1.58, F124 1.65, O110 1.77", "F123": "Ga102 1.92, Ga104 1.95"}, "bader_charges_e": {"Ga104": 1.97, "O110": -1.2, "S121": 2.55, "F123": -0.75, "sum over the atoms from the gas": -0.23}, "gap_eV": {"r²SCAN+rVV10": 1.94, "HSE06-D3(BJ)": 3.13}, "dipole_e_Å": -0.07, "other_bonds_since_the_reactants": "O91–Ga101 and Ga102–F123 formed"}]}, "structures": {"about": "Positions in Å of the reacting groups and the atoms that hold them, with the vacuum along +z. The minima and saddles are r²SCAN+rVV10's. The slab is periodic in its plane, so two bonded atoms may be printed a cell apart.", "the path's start": "Ga88 4.19 13.73 12.35; O98 4.43 11.80 12.25; Ga101 1.45 13.30 13.44; Ga102 7.24 13.31 13.43; Ga104 4.28 10.46 13.49; O110 3.06 13.80 13.83; O111 2.67 9.93 13.81; O116 5.82 9.58 13.76; S121 3.89 13.55 17.34; F122 3.51 14.82 18.32; F123 4.24 12.12 16.51; F124 4.84 13.03 18.47; F125 2.55 12.89 17.77", "the path's end": "Ga88 4.32 13.77 12.20; O98 4.45 11.88 12.24; Ga101 1.29 13.65 13.15; Ga102 6.99 12.93 13.74; Ga104 4.58 10.72 13.72; O110 2.99 13.91 13.78; O111 2.94 10.11 13.92; O116 5.92 9.49 13.68; S121 3.50 14.82 15.22; F122 1.97 15.06 15.53; F123 5.77 11.85 14.76; F124 3.85 15.54 16.66; F125 3.71 13.44 15.93"}, "notes_on_the_results": {"doubts": ["Off the path, the search met a minimum at -1.31 eV in r²SCAN+rVV10, in which bonds have already changed (Ga102–F122 and O116–S121 formed, and S121–F122 parted). So there may be an easier way, and no value counts from it."]}, "run_times": ["search for a molecule's low forms with the learned potential OrbMol-v2 (5 atoms): 15 s on 8 vCPUs (AMD EPYC).", "search for the step's paths with the learned potential PET-MAD and D3(BJ) (125 atoms): 4,727 s on 16 vCPUs (AMD EPYC).", "r²SCAN+rVV10 relaxation, with the learned potential PET-MAD choosing the steps, 9 runs (120 to 125 atoms): 56 to 126 s each on 16 vCPUs (AMD EPYC, Intel Xeon, Intel Xeon 6975P-C).", "r²SCAN+rVV10 single point, with a search for lower electronic states, 11 runs (120 to 125 atoms): 57 to 195 s each on 16 vCPUs (AMD EPYC, Intel Xeon, Intel Xeon 6975P-C).", "r²SCAN+rVV10 relaxation of a molecule in the DFT code, with the learned potential PET-MAD choosing the steps (5 atoms): 18 s on 8 vCPUs (AMD EPYC).", "r²SCAN+rVV10 single point of a molecule in the DFT code, with a search for lower electronic states (5 atoms): 20 s on 8 vCPUs (AMD EPYC).", "r²SCAN+rVV10 search for saddles and their ends in the DFT code, with the learned potential PET-MAD choosing the steps (125 atoms): 576 s on 16 vCPUs (Intel Xeon).", "search for the lowest product with the learned potential PET-MAD and D3(BJ) (125 atoms): 726 s on 16 vCPUs (AMD EPYC).", "rev-vdW-DF2 single point of a molecule in the DFT code, with a search for lower electronic states (5 atoms): 12 s on 8 vCPUs (AMD EPYC).", "RPBE single point of a molecule in the DFT code, with a search for lower electronic states (5 atoms): 6 s on 8 vCPUs (AMD EPYC).", "HSE06-D3(BJ) single point of a molecule in the DFT code, with a search for lower electronic states (5 atoms): 25 s on 8 vCPUs (AMD EPYC).", "ωB97M-V single point of a molecule in the DFT code, with a search for lower electronic states (5 atoms): 76 s on 8 vCPUs (AMD EPYC).", "rev-vdW-DF2 single point, with a search for lower electronic states, 2 runs (120 to 125 atoms): 91 to 95 s each on 16 vCPUs (AMD EPYC 9755, Intel Xeon).", "RPBE single point, with a search for lower electronic states, 2 runs (120 to 125 atoms): 37 to 63 s each on 16 vCPUs (AMD EPYC, AMD EPYC 9755).", "HSE06-D3(BJ) single point, with a search for lower electronic states (120 atoms): 17 s on one H200.", "ωB97M-V single point, with a search for lower electronic states (120 atoms): 31 s on one H200.", "rev-vdW-DF2 single points on 2 structures in the DFT code, with a search for lower electronic states (125 atoms): 189 s on 16 vCPUs (Intel Xeon).", "RPBE single points on 2 structures in the DFT code, with a search for lower electronic states (125 atoms): 99 s on 16 vCPUs (AMD EPYC).", "HSE06-D3(BJ) single points on 2 structures in the DFT code, with a search for lower electronic states (125 atoms): 33 s on one H200.", "ωB97M-V single points on 2 structures in the DFT code, with a search for lower electronic states (125 atoms): 56 s on one H200.", "r²SCAN+rVV10 force constants by finite differences in the DFT code, 3 runs (120 to 125 atoms): 530 to 957 s each on 16 vCPUs (AMD EPYC).", "r²SCAN+rVV10 force constants by finite differences in the DFT code (5 atoms): 120 s on 8 vCPUs (AMD EPYC).", "HSE06-D3(BJ) single point, with a search for lower electronic states (125 atoms): 14 s on one H100.", "ωB97M-V single point, with a search for lower electronic states (125 atoms): 31 s on one H100."]}